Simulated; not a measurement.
{"material": "amorphous Si₈₁H₁₉ at 2.291 g/cm³", "nominal_atomic_percent": {"H": 19.0, "Si": 81.0}, "how_its_cells_were_made": "Learned potentials (NEPs) cooled 6 melts of about 116 atoms (starting temperature 1900 to 2000 K) at 4.1 to 280 K/ps, at the stated density. Of several coolings of each, the amorphous one of lowest energy was annealed by the learned potential PET-MAD. The amorphous ones were 5 from NEP89 and 1 from the NEP fitted to PBEsol. VASP, in r²SCAN+rVV10 without spin, then relaxed each glass's atoms at 0 K. Springs hindered gas molecules from forming while it was hot. The density is an input. So fast a quench leaves far more dangling bonds than a real film has, and the composition may really crystallise or unmix.", "cell": "Number 4 of 6. One cell's values scatter about the glass's.", "atoms_in_the_cell": {"H": 22, "Si": 94}, "structure": {"method": "A learned potential's quench, last relaxed in r²SCAN+rVV10 by our DFT code.", "cubic_cell_side_angstrom": 12.45, "positions_angstrom": {"H": [[4.62, 4.66, 8.41], [9.79, 2.66, 12.42], [5.12, 2.28, 9.71], [4.09, 6.24, 10.74], [11.65, 2.51, 7.73], [9.54, 1.91, 8.11], [7.83, 3.11, 1.58], [0.8, 4.9, 0.15], [9.26, 11.55, 8.13], [1.84, 4.99, 8.5], [10.02, 2.61, 5.99], [10.36, 4.02, 9.67], [11.18, 0.79, 8.82], [10.09, 12.36, 0.07], [7.02, 3.28, 7.87], [7.75, 0.85, 8.78], [3.99, 4.02, 10.02], [8.21, 5.82, 8.26], [7.59, 1.62, 10.55], [9.97, 1.28, 10.78], [11.25, 4.46, 11.92], [7.81, 4.17, 9.8]], "Si": [[6.09, 10.39, 4.85], [1.9, 11.31, 10.45], [11.15, 1.83, 1.7], [8.46, 11.67, 2.65], [11.28, 8.38, 4.8], [9.19, 1.59, 6.71], [11.86, 7.03, 10.16], [0.1, 7.23, 6.33], [5.82, 10.16, 0.9], [11.53, 0.7, 4.09], [8.78, 3.56, 3.71], [6.5, 5.97, 12.17], [11.46, 4.9, 9.17], [3.9, 5.65, 7.55], [9.87, 4.17, 12.37], [6.14, 11.51, 6.9], [7.19, 10.58, 10.31], [11.09, 0.47, 10.27], [0.51, 10.51, 8.76], [2.25, 3.14, 1.9], [0.15, 11.99, 6.96], [7.97, 9.9, 12.39], [12.44, 12.36, 2.03], [0.87, 0.87, 11.02], [3.81, 0.37, 0.68], [4.57, 10.41, 8.17], [9.15, 7.96, 0.29], [3.68, 2.17, 3.46], [10.49, 12.12, 5.96], [7.84, 11.84, 8.51], [1.93, 10.24, 3.49], [8.15, 9.74, 4.03], [11.05, 5.52, 7.0], [2.15, 11.46, 1.53], [1.9, 9.79, 12.18], [11.15, 10.57, 10.26], [1.38, 8.65, 7.64], [1.16, 4.22, 9.58], [1.6, 6.4, 4.76], [5.06, 1.14, 6.78], [10.94, 10.63, 1.77], [7.42, 8.62, 9.17], [2.85, 7.33, 8.83], [5.08, 8.27, 8.82], [4.56, 4.23, 4.11], [9.02, 8.69, 7.48], [4.54, 8.7, 5.31], [4.14, 1.49, 8.91], [4.03, 11.83, 9.86], [6.09, 11.54, 2.84], [10.33, 6.42, 3.78], [3.01, 7.21, 1.66], [6.96, 2.54, 6.57], [1.86, 2.05, 9.26], [1.68, 2.81, 5.83], [7.28, 6.28, 5.5], [9.4, 1.34, 3.17], [11.43, 7.55, 12.4], [6.79, 4.1, 4.82], [2.94, 8.12, 3.79], [2.43, 2.03, 12.32], [1.78, 5.31, 11.56], [0.06, 3.63, 2.29], [0.49, 1.79, 7.48], [3.55, 3.85, 11.41], [5.19, 4.27, 0.47], [7.71, 6.65, 1.54], [11.93, 9.8, 12.29], [3.72, 5.01, 2.08], [5.02, 7.38, 11.02], [2.92, 4.74, 5.71], [12.28, 2.86, 4.47], [7.12, 1.0, 11.82], [3.17, 1.07, 5.36], [9.75, 9.91, 5.66], [0.63, 7.42, 1.6], [8.06, 7.46, 3.65], [12.36, 9.23, 2.96], [1.91, 11.57, 5.41], [10.57, 4.37, 5.06], [8.74, 7.31, 10.54], [5.28, 1.14, 2.28], [6.58, 2.52, 1.0], [5.45, 11.8, 11.66], [8.68, 12.04, 0.39], [9.33, 5.07, 1.99], [10.35, 8.61, 9.35], [1.65, 7.49, 10.79], [8.93, 6.42, 7.1], [0.05, 5.79, 3.07], [3.0, 9.91, 6.57], [8.26, 5.07, 10.9], [4.03, 8.74, 0.21], [5.47, 7.12, 6.72]]}}, "density": {"method": "It's an input.", "g_per_cm3": 2.29}, "pressure": {"method": "The static pressure at that density, in r²SCAN+rVV10 by our DFT code.", "known_error": "It was within 1.5 GPa of VASP's in 19 films. It depends on the quench, and isn't a prediction of a deposited film's stress.", "gpa": 4.6}, "thermal_conductivity": {"method": "Calculated by the harmonic theory of Allen and Feldman, in r²SCAN+rVV10 without spin, by our plane-wave PAW DFT code. That relaxed the cell's atoms again at its volume, to 0.003 eV/Å, and found its force constants by perturbation theory, at 500 eV and the k-point (¼, ¼, ¼). They were interpolated to 4×4×4 wavevectors. The long-ranged forces of the Born charges are left out in this cell, where the filled and empty levels at that k-point, which may be a defect's, lie within 0.5 eV, and the levels there are smeared by 0.05 eV. A mode's diffusivity sums its couplings to the others by the heat flux, and we gave that sum's delta function a Gaussian's standard deviation of 1.1 meV, which is four spacings of the lower half of the modes. The modes have Bose–Einstein statistics, and the structure is frozen at every temperature. Anharmonicity, the long free paths of sound waves, any electrons' heat and a film's interfaces are left out.", "known_error": "It failed its check, and can read far too low. For 17 films of silicon nitride, silicon and carbon at room temperature, it gave a median 0.7 of the measured value, and 0.4 to 1.0 for eight in ten. It told them apart no better than one constant does. Hydrogenated silicon came out at a third of the measured value, and a bulk diamond-like carbon at under a tenth. Three carbon films read 0.8 to 1.5 at room temperature, and 0.4 to 0.9 at 100 K.", "cautions": ["Some of these results are doubtful; see the notes after them."], "at_300_k_w_per_m_k": 0.613, "along_x_y_and_z_at_300_k_w_per_m_k": [0.604, 0.646, 0.59], "by_temperature_w_per_m_k": {"100 K": 0.376, "150 K": 0.484, "200 K": 0.548, "250 K": 0.588, "300 K": 0.613, "400 K": 0.642, "500 K": 0.657, "600 K": 0.665}, "notes_on_the_results": {"cautions": ["In this cell, halving or doubling the Gaussian changes the value at 100 K by 10%."]}}, "run_times": ["r²SCAN+rVV10 relaxation, perturbation theory and Allen–Feldman sums in our DFT code (116 atoms): 2,252 s on 16 vCPUs (AMD EPYC)."]}